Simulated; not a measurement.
{"series": "Capture at the levels of Y_Al–v_O in α-Al₂O₃", "what_changes": "the charge", "about": "These values are gathered from the members' own records, and the series may have further members that aren't given here. A pair of members is compared in the methods that have both. The methods disagree on it if two put it in opposite orders, each by more than any stated margin, and it's otherwise too close to tell if one is within that margin. Signs are counted likewise. A percentage is null where the mean size is within the margin. Agreement between methods doesn't show that they're right.", "quantities": [{"quantity": "the level above the valence band, in eV", "methods_and_checks": ["DFT, in supercells of 120 to 224 sites, with the screened hybrid HSE06, r²SCAN with 1/ε∞ of exact exchange (DD-r²SCAN), the middle-range hybrid HISS and plain r²SCAN. Each has its own band edges and its own curves, along the line between the two charges' minima. A small v is a vacancy. HSE06's levels passed their lab check, missing 55 measured ones, mostly in Si, Ge and GaN, by 0.13 eV on average (10% of the gap), while HISS's and r²SCAN's failed it. HSE06's differences within a host missed by 0.14 eV, nearly their own mean size, its only three in oxides were about 0.4 eV too shallow, and no gate oxide or silicon nitride was checked."], "members": [{"member": "(+3/+2)", "note": "It's outside the gap in r²SCAN.", "HSE06": 0.26, "DD-r²SCAN": 1.35, "HISS": 0.79, "r²SCAN": -0.38}, {"member": "(+1/0)", "HSE06": 4.3, "DD-r²SCAN": 5.51, "HISS": 5.04, "r²SCAN": 3.6}, {"member": "(0/-1)", "HSE06": 6.91, "DD-r²SCAN": 7.99, "HISS": 7.65, "r²SCAN": 6.08}, {"member": "(-1/-2)", "note": "Its own record has further notes.", "HSE06": 7.8, "DD-r²SCAN": 9.09, "HISS": 8.61, "r²SCAN": 7.13}], "agreement": {"margin": 0.03, "all methods": {"on_each_pair's_order": {"agree": 6, "disagree": 0}}, "DD-r²SCAN against HSE06": {"on_each_member's_sign": {"agree": 4, "disagree": 0}, "on_each_pair's_order": {"agree": 6, "disagree": 0}, "mean_difference": 1.17, "mean_absolute_difference_as_percent_of_the_mean_size": 24.2}, "HISS against HSE06": {"on_each_member's_sign": {"agree": 4, "disagree": 0}, "on_each_pair's_order": {"agree": 6, "disagree": 0}, "mean_difference": 0.705, "mean_absolute_difference_as_percent_of_the_mean_size": 14.6, "mean_absolute_difference_in_changes_between_members_as_percent_of_their_mean_size": 3.3}, "r²SCAN against HSE06": {"on_each_pair's_order": {"agree": 6, "disagree": 0}, "mean_difference": -0.71, "mean_absolute_difference_as_percent_of_the_mean_size": 14.7, "mean_absolute_difference_in_changes_between_members_as_percent_of_their_mean_size": 2.4}}}, {"quantity": "the mean of the two charges' relaxation energies, in eV", "methods_and_checks": ["DFT, in supercells of 120 to 224 sites, with the screened hybrid HSE06, r²SCAN with 1/ε∞ of exact exchange (DD-r²SCAN), the middle-range hybrid HISS and plain r²SCAN. Each has its own band edges and its own curves, along the line between the two charges' minima. A small v is a vacancy. These missed their lab check: 20 in HSE06, mostly in GaN, were too large by 0.17 eV on average (53% of their mean), as an offset and not a factor, though changes within a host were good to 28%."], "members": [{"member": "(+3/+2)", "note": "HSE06's and r²SCAN's rest on an extended curve.", "HSE06": 1.42, "DD-r²SCAN": 1.67, "HISS": 1.67}, {"member": "(+1/0)", "HSE06": 1.44, "DD-r²SCAN": 1.49, "HISS": 1.52, "r²SCAN": 1.4}, {"member": "(0/-1)", "HSE06": 1.26, "DD-r²SCAN": 1.33, "HISS": 1.33, "r²SCAN": 1.24}, {"member": "(-1/-2)", "note": "Its own record has further notes.", "DD-r²SCAN": 1.25, "HISS": 1.27, "r²SCAN": 1.14}]}, {"quantity": "the classical barrier to capturing an electron, in eV, where the level is in the gap and the curves give one under 2.5", "methods_and_checks": ["DFT, in supercells of 120 to 224 sites, with the screened hybrid HSE06, r²SCAN with 1/ε∞ of exact exchange (DD-r²SCAN), the middle-range hybrid HISS and plain r²SCAN. Each has its own band edges and its own curves, along the line between the two charges' minima. A small v is a vacancy. These missed their lab check: half of 16 in HSE06 were 0.12 to 2.3 eV where the measured activation energy is under 0.09, so a high one doesn't show that the real capture is slow."], "members": [{"member": "(+3/+2)", "note": "HSE06's is over 2.5."}, {"member": "(+1/0)"}, {"member": "(0/-1)", "HSE06": 0.0, "HISS": 0.04, "r²SCAN": 0.01}, {"member": "(-1/-2)", "note": "Its own record has further notes.", "DD-r²SCAN": 0.01, "HISS": 0.04}]}, {"quantity": "the classical barrier to capturing a hole, in eV, where the level is in the gap and the curves give one under 2.5", "methods_and_checks": ["DFT, in supercells of 120 to 224 sites, with the screened hybrid HSE06, r²SCAN with 1/ε∞ of exact exchange (DD-r²SCAN), the middle-range hybrid HISS and plain r²SCAN. Each has its own band edges and its own curves, along the line between the two charges' minima. A small v is a vacancy. These missed their lab check: half of 16 in HSE06 were 0.12 to 2.3 eV where the measured activation energy is under 0.09, so a high one doesn't show that the real capture is slow."], "members": [{"member": "(+3/+2)", "DD-r²SCAN": 0.01}, {"member": "(+1/0)"}, {"member": "(0/-1)", "note": "HSE06's is over 2.5."}, {"member": "(-1/-2)", "note": "Its own record has further notes. HSE06's is over 2.5."}]}]}